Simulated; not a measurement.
{"material": "amorphous Si₀.₇Al₀.₃O₁.₅₉N₀.₁₈ on monolayer MoS₂", "family": "amorphous insulators on monolayer channels", "design": {"channel": "MoS2", "host": "Si", "guest": "Al", "share": 0.3, "nitrogen": 0.1}, "what": "one periodic stack of amorphous Si₀.₇Al₀.₃O₁.₅₉N₀.₁₈ and monolayer MoS₂, with two interfaces", "formula": "Al14Mo12H8N8O79S24Si33", "method": "A stack is periodic, with one perfect trigonal prismatic sheet of 12 formula units between the two faces of a film of the insulator. The film was melted and quenched alone by the learned potential PET-MAD, with every mass set to 25 u, and four hydrogens on each face, which extra anions balance (two H₂O in an oxide). Restraints kept it within 21 Å, the anions apart, and each hydrogen on an anion near its face. That potential, with D3's dispersion, laid the sheet on the film and set the stack's height. Then r²SCAN+rVV10 relaxed its atoms for up to about eight steps at Γ, and r²SCAN at one other k-point lined up the sheet and the film's middle by the potentials at their atoms. The insulator's edges are medians over 6 cells of the glass alone, which PET-MAD quenched and r²SCAN relaxed. They are from PBE0 with 1/ε∞ of exact exchange, in one snapshot of PET-MAD's zero-point and 300 K vibrations. The sheet is cut from the 2H crystal, as r²SCAN+rVV10 relaxes that. Its edges are the free sheet's in HSE06, each moved as spin–orbit coupling moves r²SCAN's. The code is our DFT code, but for the crystal, the spin–orbit shifts and the glass's ε∞, which are VASP's.", "check_against_measurements": {"summary": "This method failed its check, against 20 barriers for holes by photoemission on MoS₂ and WS₂ of one or more layers. A change of insulator was 1.31 eV off (root mean square), where 0.5 was allowed and predicting no change gives 1.28. The values were 1.0 eV off, and the worst, one each of TiO₂ and ZnO, 2.5 eV. Three changes of channel on silica were 0.95 eV off, against 0.57. Six conduction edges by internal photoemission were from 0.4 eV too low to 1.4 eV too high. These figures are from before hydrogen was tethered to the anions in the melt. The channel's gap, which the barrier for electrons subtracts, is unchecked, as are the density, the permittivity and the bonds.", "properties": {}}, "caveats": ["The barriers rest on the dipoles of the film's faces, which the potential and the assumed amount of hydrogen set, and the standard errors leave that out. The potential feels no long-range field, and nothing keeps a film unpolarised. So a stack's barriers are for the film's middle, between faces whose own can differ by 2 eV. An insulator that is grown on a sheet may meet it quite differently, and its screening of the sheet's gap isn't included.", "A stack has a gap if r²SCAN gives it over 0.3 eV at its one k-point. The others are averaged in, and the mean is unsound if they are the majority.", "By our own rule, a cell is partly crystallised if its cations' strongest Bragg peak is over half a perfect crystal's. Glassy ones have 0.15 to 0.4 of it, and some lie between.", "The hybrid's gaps of these glasses can miss those of real films by about 2 eV either way. Silica's is 9.9 eV against a measured 8.9 (Afanas'ev and Stesmans, 2000).", "The quick quench leaves defects in some films, such as molecules of water, or silicon with under four anions."], "against_photoemission": "This very pair wasn't compared. In the check's SiO₂ on monolayer MoS₂, the insulator's conduction edge over the channel's valence edge is 1.41 eV above one group's measured value. In the check's SiO₂ on multilayer MoS₂, the insulator's conduction edge over the channel's valence edge is 0.97 eV above one group's measured value. Nitrogen moves the valence edge, and this design may miss by another amount.", "this_stack": {"electron_barrier_ev": 3.411, "hole_barrier_ev": 2.576, "r2scan_gap_at_one_k_point_ev": 2.027}, "mean_of_all_stacks": {"electron_barrier_ev": 2.873, "hole_barrier_ev": 3.122, "percent_with_a_gap": 93.75}, "partly_crystallised": false, "strongest_bragg_peak_of_the_cations": 0.191, "closest_pair_across_without_hydrogen": {"atoms": "S–Si", "angstrom": 2.34}, "hydrogens_on_no_anion": 0, "oxygens_with_two_or_more_hydrogens": 0, "silicons_with_under_four_anions": 1, "quench_ps": 13.8, "structure_from_learned_potential": {"lattice_angstrom": [[11.0, 0.0, 0.0], [-5.5, 9.526, 0.0], [0.0, 0.0, 27.763]], "sites_fractional": [["Mo", 0.1521, 0.6626, 0.07], ["S", 0.8194, 0.3315, 0.0139], ["S", 0.8173, 0.3299, 0.1254], ["Mo", 0.317, 0.995, 0.0692], ["S", 0.9841, 0.6616, 0.0141], ["S", 0.9847, 0.6625, 0.1253], ["Mo", 0.1519, 0.1618, 0.0698], ["S", 0.8165, 0.8281, 0.014], ["S", 0.8188, 0.8315, 0.1262], ["Mo", 0.3185, 0.4957, 0.0712], ["S", 0.9852, 0.163, 0.014], ["S", 0.9856, 0.1616, 0.125], ["Mo", 0.4843, 0.8297, 0.0697], ["S", 0.1545, 0.4955, 0.0154], ["S", 0.1509, 0.4961, 0.1267], ["Mo", 0.4816, 0.3276, 0.0707], ["S", 0.1503, 0.9951, 0.0135], ["S", 0.1513, 0.9951, 0.1257], ["Mo", 0.65, 0.6648, 0.071], ["S", 0.318, 0.3298, 0.0145], ["S", 0.3156, 0.327, 0.1267], ["Mo", 0.8171, 0.9958, 0.0696], ["S", 0.484, 0.662, 0.0146], ["S", 0.484, 0.6656, 0.1267], ["Mo", 0.6513, 0.163, 0.0694], ["S", 0.3177, 0.8285, 0.0135], ["S", 0.319, 0.8308, 0.1255], ["Mo", 0.8178, 0.4962, 0.0704], ["S", 0.4841, 0.1638, 0.0136], ["S", 0.4832, 0.1604, 0.1252], ["Mo", 0.9843, 0.8288, 0.0699], ["S", 0.6499, 0.4967, 0.0152], ["S", 0.6474, 0.4966, 0.1264], ["Mo", 0.9853, 0.3297, 0.0702], ["S", 0.6508, 0.9961, 0.0134], ["S", 0.6509, 0.9971, 0.1255], ["O", 0.6226, 0.7295, 0.8152], ["Si", 0.3993, 0.9555, 0.7783], ["Si", 0.4212, 0.3813, 0.2864], ["Si", 0.7423, 0.8014, 0.709], ["O", 0.5909, 0.2964, 0.4975], ["O", 0.2581, 0.0748, 0.3624], ["O", 0.9356, 0.2865, 0.5297], ["Si", 0.2184, 0.719, 0.3956], ["O", 0.034, 0.0029, 0.6277], ["O", 0.0529, 0.6292, 0.3845], ["Si", 0.46, 0.0872, 0.6361], ["O", 0.3981, 0.4859, 0.575], ["O", 0.5179, 0.405, 0.4232], ["Si", 0.1955, 0.0693, 0.6077], ["O", 0.6656, 0.7031, 0.3965], ["Al", 0.8134, 0.9321, 0.3119], ["Al", 0.7378, 0.8457, 0.5202], ["Al", 0.963, 0.636, 0.2455], ["N", 0.7067, 0.2324, 0.2869], ["O", 0.1225, 0.3447, 0.804], ["Si", 0.1971, 0.5822, 0.4942], ["O", 0.3608, 0.5588, 0.7686], ["Si", 0.6283, 0.2462, 0.5462], ["Si", 0.9412, 0.439, 0.5476], ["Si", 0.654, 0.4979, 0.211], ["N", 0.0145, 0.8243, 0.8132], ["O", 0.5249, 0.4512, 0.7624], ["O", 0.2538, 0.2917, 0.7386], ["Si", 0.3971, 0.4406, 0.7341], ["O", 0.5085, 0.5112, 0.3285], ["O", 0.6918, 0.123, 0.7131], ["O", 0.9352, 0.1801, 0.4478], ["N", 0.5271, 0.5108, 0.2424], ["O", 0.9491, 0.3903, 0.6829], ["O", 0.7067, 0.3644, 0.7337], ["Si", 0.8699, 0.3076, 0.2564], ["O", 0.0998, 0.9373, 0.721], ["Si", 0.895, 0.0145, 0.6202], ["O", 0.822, 0.8651, 0.4674], ["O", 0.2773, 0.9917, 0.636], ["O", 0.0969, 0.1805, 0.5177], ["O", 0.4876, 0.7328, 0.6133], ["O", 0.1781, 0.3938, 0.6465], ["O", 0.1261, 0.5551, 0.7535], ["N", 0.9512, 0.8078, 0.388], ["Si", 0.8187, 0.8246, 0.412], ["Si", 0.0422, 0.2702, 0.4902], ["O", 0.9739, 0.0615, 0.2901], ["O", 0.077, 0.0841, 0.7945], ["O", 0.9088, 0.6018, 0.749], ["Si", 0.1048, 0.2242, 0.7657], ["O", 0.9673, 0.6843, 0.3042], ["O", 0.4663, 0.0623, 0.2364], ["Si", 0.0284, 0.3645, 0.6359], ["Al", 0.3336, 0.4014, 0.6291], ["O", 0.4969, 0.1809, 0.6835], ["Al", 0.8079, 0.1325, 0.5655], ["O", 0.258, 0.8856, 0.4038], ["O", 0.1903, 0.0265, 0.5515], ["Si", 0.3819, 0.0433, 0.3786], ["O", 0.3325, 0.8985, 0.7259], ["O", 0.732, 0.7593, 0.2933], ["Al", 0.8612, 0.2044, 0.6971], ["O", 0.4646, 0.262, 0.2909], ["O", 0.5125, 0.1921, 0.5893], ["O", 0.1583, 0.013, 0.8876], ["O", 0.9771, 0.1797, 0.7296], ["O", 0.2935, 0.9577, 0.8184], ["Si", 0.6656, 0.1086, 0.3306], ["O", 0.2169, 0.5902, 0.8434], ["O", 0.5173, 0.1207, 0.7753], ["O", 0.0932, 0.6998, 0.6717], ["N", 0.2448, 0.3236, 0.284], ["O", 0.7481, 0.5909, 0.8089], ["O", 0.1626, 0.4251, 0.4773], ["O", 0.3227, 0.7229, 0.3554], ["O", 0.5211, 0.9827, 0.6374], ["O", 0.3375, 0.2288, 0.4854], ["O", 0.996, 0.3105, 0.2882], ["Al", 0.5611, 0.8573, 0.6563], ["N", 0.4903, 0.0155, 0.343], ["O", 0.9625, 0.5623, 0.8402], ["O", 0.5856, 0.7949, 0.7167], ["O", 0.9246, 0.4624, 0.2379], ["O", 0.4722, 0.7136, 0.2832], ["N", 0.9005, 0.1806, 0.6288], ["O", 0.7262, 0.6527, 0.7023], ["O", 0.5715, 0.7149, 0.5256], ["Si", 0.1871, 0.105, 0.5023], ["O", 0.8528, 0.8881, 0.751], ["O", 0.6214, 0.3375, 0.2149], ["Si", 0.4789, 0.2723, 0.4556], ["O", 0.6617, 0.1208, 0.5403], ["O", 0.773, 0.5299, 0.3691], ["Si", 0.158, 0.8963, 0.852], ["Si", 0.443, 0.6448, 0.5637], ["Si", 0.1019, 0.6126, 0.8731], ["O", 0.7808, 0.3898, 0.5596], ["Al", 0.0166, 0.5641, 0.7112], ["Al", 0.1905, 0.8688, 0.6906], ["O", 0.7703, 0.9059, 0.6598], ["Si", 0.9075, 0.1435, 0.3919], ["O", 0.3075, 0.6457, 0.5372], ["O", 0.4708, 0.1453, 0.4226], ["Si", 0.0722, 0.2242, 0.3057], ["O", 0.039, 0.5567, 0.5093], ["Al", 0.1272, 0.9479, 0.4015], ["O", 0.6689, 0.9654, 0.3116], ["Si", 0.0136, 0.9318, 0.7674], ["O", 0.2873, 0.2282, 0.6199], ["O", 0.2529, 0.6785, 0.4475], ["N", 0.8206, 0.9762, 0.5654], ["Si", 0.6039, 0.201, 0.7277], ["O", 0.1165, 0.0019, 0.4584], ["Si", 0.5628, 0.2193, 0.258], ["Si", 0.1998, 0.5114, 0.7923], ["O", 0.0578, 0.2235, 0.3649], ["Al", 0.6206, 0.5314, 0.383], ["Si", 0.9171, 0.649, 0.8048], ["Al", 0.6999, 0.5167, 0.7444], ["Al", 0.468, 0.8389, 0.3219], ["O", 0.8299, 0.1882, 0.2146], ["Al", 0.5039, 0.7404, 0.7762], ["O", 0.1551, 0.7746, 0.8865], ["O", 0.0591, 0.5218, 0.9223], ["Si", 0.9305, 0.6572, 0.3598], ["O", 0.0281, 0.4703, 0.5961], ["O", 0.8415, 0.9716, 0.3801], ["O", 0.4322, 0.487, 0.6798], ["Si", 0.5707, 0.6461, 0.2848], ["O", 0.459, 0.8569, 0.797], ["O", 0.808, 0.6225, 0.2172], ["O", 0.1212, 0.7609, 0.2195], ["O", 0.7875, 0.1747, 0.3723], ["H", 0.9063, 0.1918, 0.1964], ["H", 0.2391, 0.4013, 0.2656], ["H", 0.1742, 0.7266, 0.2027], ["H", 0.3656, 0.0199, 0.2346], ["H", 0.6977, 0.6463, 0.8158], ["H", 0.0699, 0.4404, 0.9226], ["H", 0.1444, 0.0814, 0.8706], ["H", 0.6816, 0.8166, 0.8314]]}, "structure_after_r2scan": {"lattice_angstrom": [[11.0, 0.0, 0.0], [-5.5, 9.526, 0.0], [0.0, 0.0, 27.763]], "sites_fractional": [["Mo", 0.1373, 0.657, 0.0703], ["S", 0.8049, 0.3252, 0.014], ["S", 0.8033, 0.3242, 0.1262], ["Mo", 0.3029, 0.9896, 0.0698], ["S", 0.9702, 0.6564, 0.0137], ["S", 0.9713, 0.657, 0.1257], ["Mo", 0.1378, 0.1565, 0.0704], ["S", 0.8024, 0.8233, 0.0142], ["S", 0.8054, 0.8267, 0.1271], ["Mo", 0.3049, 0.4902, 0.0719], ["S", 0.9709, 0.1578, 0.0143], ["S", 0.9714, 0.1563, 0.1258], ["Mo", 0.4703, 0.8244, 0.0701], ["S", 0.1398, 0.4894, 0.0159], ["S", 0.1368, 0.4908, 0.1277], ["Mo", 0.4677, 0.3217, 0.0713], ["S", 0.1362, 0.9898, 0.0137], ["S", 0.1368, 0.989, 0.1267], ["Mo", 0.6369, 0.6602, 0.0715], ["S", 0.3041, 0.3242, 0.0147], ["S", 0.3019, 0.3213, 0.1279], ["Mo", 0.8032, 0.9904, 0.0702], ["S", 0.4701, 0.6565, 0.0148], ["S", 0.4702, 0.6602, 0.1277], ["Mo", 0.637, 0.1578, 0.0701], ["S", 0.3032, 0.8229, 0.0136], ["S", 0.3043, 0.8243, 0.1261], ["Mo", 0.8047, 0.4909, 0.0705], ["S", 0.4697, 0.158, 0.0139], ["S", 0.4685, 0.154, 0.1261], ["Mo", 0.9698, 0.8232, 0.0702], ["S", 0.6356, 0.4912, 0.0158], ["S", 0.6346, 0.4916, 0.1271], ["Mo", 0.9703, 0.3241, 0.0709], ["S", 0.637, 0.9909, 0.0138], ["S", 0.6366, 0.9913, 0.1265], ["O", 0.628, 0.73, 0.815], ["Si", 0.4056, 0.9581, 0.7782], ["Si", 0.4214, 0.3828, 0.2874], ["Si", 0.7484, 0.8039, 0.7085], ["O", 0.5935, 0.2978, 0.4973], ["O", 0.26, 0.077, 0.3635], ["O", 0.9397, 0.288, 0.5301], ["Si", 0.2198, 0.719, 0.3955], ["O", 0.0401, 0.007, 0.6275], ["O", 0.0543, 0.63, 0.384], ["Si", 0.4652, 0.0881, 0.636], ["O", 0.4042, 0.4873, 0.5741], ["O", 0.5209, 0.4043, 0.4223], ["Si", 0.2026, 0.0731, 0.6083], ["O", 0.6675, 0.7054, 0.3965], ["Al", 0.8155, 0.9334, 0.3121], ["Al", 0.74, 0.8482, 0.5199], ["Al", 0.959, 0.6347, 0.245], ["N", 0.7064, 0.2339, 0.2875], ["O", 0.1292, 0.3474, 0.8033], ["Si", 0.1991, 0.5821, 0.4939], ["O", 0.3683, 0.5616, 0.7682], ["Si", 0.6314, 0.2464, 0.5457], ["Si", 0.9441, 0.4399, 0.5474], ["Si", 0.6503, 0.496, 0.2113], ["N", 0.0193, 0.8257, 0.8127], ["O", 0.5314, 0.453, 0.761], ["O", 0.2604, 0.2955, 0.7376], ["Si", 0.4037, 0.4444, 0.7332], ["O", 0.5104, 0.5133, 0.3289], ["O", 0.6976, 0.1247, 0.7134], ["O", 0.9364, 0.1797, 0.4483], ["N", 0.5257, 0.5109, 0.243], ["O", 0.956, 0.3925, 0.6829], ["O", 0.7129, 0.3663, 0.7333], ["Si", 0.8689, 0.3078, 0.2567], ["O", 0.105, 0.938, 0.7203], ["Si", 0.9003, 0.0171, 0.6198], ["O", 0.8251, 0.8688, 0.4672], ["O", 0.2832, 0.9939, 0.6362], ["O", 0.1004, 0.1819, 0.518], ["O", 0.4902, 0.7335, 0.6127], ["O", 0.1835, 0.3966, 0.6442], ["O", 0.1347, 0.5588, 0.7525], ["N", 0.953, 0.8092, 0.3879], ["Si", 0.8209, 0.8266, 0.4119], ["Si", 0.0448, 0.2705, 0.4904], ["O", 0.9756, 0.0635, 0.2901], ["O", 0.0854, 0.0869, 0.7936], ["O", 0.9159, 0.6044, 0.7478], ["Si", 0.1118, 0.2268, 0.7649], ["O", 0.9688, 0.6862, 0.3037], ["O", 0.4645, 0.0632, 0.2374], ["Si", 0.0328, 0.3667, 0.6353], ["Al", 0.3399, 0.4047, 0.6285], ["O", 0.5031, 0.1827, 0.6833], ["Al", 0.81, 0.1332, 0.5655], ["O", 0.2584, 0.8852, 0.4035], ["O", 0.1987, 0.0318, 0.552], ["Si", 0.3828, 0.0435, 0.3792], ["O", 0.3389, 0.9013, 0.7257], ["O", 0.7341, 0.7607, 0.2932], ["Al", 0.8669, 0.2066, 0.6971], ["O", 0.4653, 0.2639, 0.2921], ["O", 0.5169, 0.1923, 0.5891], ["O", 0.1635, 0.0134, 0.8875], ["O", 0.9835, 0.1819, 0.7292], ["O", 0.2986, 0.9589, 0.8181], ["Si", 0.6662, 0.1096, 0.3312], ["O", 0.2245, 0.5938, 0.8424], ["O", 0.5228, 0.1238, 0.7753], ["O", 0.1023, 0.7018, 0.6706], ["N", 0.2456, 0.3272, 0.2848], ["O", 0.7539, 0.5911, 0.8078], ["O", 0.1643, 0.4251, 0.4766], ["O", 0.3259, 0.7234, 0.3558], ["O", 0.5282, 0.9849, 0.6373], ["O", 0.3401, 0.2318, 0.4851], ["O", 0.996, 0.312, 0.2883], ["Al", 0.5669, 0.8579, 0.6556], ["N", 0.4911, 0.0157, 0.3434], ["O", 0.9686, 0.5632, 0.8387], ["O", 0.5914, 0.7966, 0.7163], ["O", 0.922, 0.4615, 0.2375], ["O", 0.4744, 0.7156, 0.2834], ["N", 0.9048, 0.1827, 0.6285], ["O", 0.7331, 0.6555, 0.7016], ["O", 0.5736, 0.718, 0.5247], ["Si", 0.1912, 0.107, 0.5026], ["O", 0.8587, 0.8906, 0.7506], ["O", 0.6178, 0.3358, 0.2149], ["Si", 0.4812, 0.2729, 0.4555], ["O", 0.6654, 0.1215, 0.539], ["O", 0.7746, 0.532, 0.3685], ["Si", 0.1628, 0.8972, 0.8515], ["Si", 0.4458, 0.6455, 0.5631], ["Si", 0.1074, 0.6137, 0.872], ["O", 0.7835, 0.3898, 0.5593], ["Al", 0.0246, 0.5671, 0.7103], ["Al", 0.197, 0.8703, 0.6903], ["O", 0.775, 0.9073, 0.6593], ["Si", 0.9088, 0.1447, 0.3923], ["O", 0.3084, 0.6441, 0.5372], ["O", 0.4716, 0.1436, 0.4235], ["Si", 0.0728, 0.2263, 0.306], ["O", 0.041, 0.5568, 0.5088], ["Al", 0.1289, 0.9487, 0.4021], ["O", 0.6709, 0.967, 0.3121], ["Si", 0.0197, 0.9338, 0.7669], ["O", 0.2953, 0.2314, 0.6212], ["O", 0.2548, 0.679, 0.4474], ["N", 0.8245, 0.9775, 0.5653], ["Si", 0.6097, 0.2029, 0.7276], ["O", 0.1201, 0.0015, 0.4593], ["Si", 0.562, 0.2201, 0.2589], ["Si", 0.2071, 0.5141, 0.7915], ["O", 0.0588, 0.2263, 0.3651], ["Al", 0.6224, 0.5335, 0.3829], ["Si", 0.9233, 0.6505, 0.8037], ["Al", 0.7066, 0.5189, 0.7432], ["Al", 0.4711, 0.8402, 0.3225], ["O", 0.8281, 0.1865, 0.2154], ["Al", 0.511, 0.7438, 0.776], ["O", 0.159, 0.7749, 0.886], ["O", 0.0637, 0.5202, 0.9205], ["Si", 0.9323, 0.6591, 0.3594], ["O", 0.0291, 0.4726, 0.5963], ["O", 0.8438, 0.9734, 0.38], ["O", 0.4376, 0.4927, 0.679], ["Si", 0.5726, 0.6479, 0.285], ["O", 0.4666, 0.8606, 0.7969], ["O", 0.8047, 0.6204, 0.2166], ["O", 0.1158, 0.7581, 0.2174], ["O", 0.7884, 0.1758, 0.3728], ["H", 0.9042, 0.182, 0.2], ["H", 0.2415, 0.4079, 0.2679], ["H", 0.177, 0.7239, 0.2077], ["H", 0.3639, 0.0212, 0.2355], ["H", 0.7022, 0.6444, 0.8154], ["H", 0.0787, 0.4415, 0.9205], ["H", 0.1573, 0.0869, 0.8708], ["H", 0.69, 0.8168, 0.8311]]}, "definitions": "The barrier for holes is the channel's valence edge less the insulator's, and that for electrons is the insulator's conduction edge less the channel's. By our own rule, the glass's valence edge passes over one filled level for every 20 anions, which in oxides usually puts it 0.2 to 0.7 eV under the highest, and with nitrogen can put it further. Its conduction edge passes over up to as many empty levels that are spread over fewer than ten atoms.", "run_times": ["r²SCAN and HSE06 on the channel in our DFT code, 2 runs (3 to 12 atoms): 8 to 30 s each on 16 vCPUs (AMD EPYC, Intel Xeon).", "melt, quench and vibrations of the glass with PET-MAD, 6 runs (119 atoms): 1,341 to 2,160 s each on 4 vCPUs (AMD EPYC, Intel Xeon).", "r²SCAN relaxation of the glass in our DFT code, 6 runs (119 atoms): 107 to 405 s each on 16 vCPUs (AMD EPYC, Intel Xeon).", "levels of the glass in our DFT code, once with HSE06 and twice with dielectric-dependent PBE0, 6 runs (119 atoms): 224 to 442 s each on 16 vCPUs (AMD EPYC, Intel Xeon).", "melt and quench of the film with PET-MAD, 16 runs (142 atoms): 2,195 to 3,516 s each on 4 vCPUs (AMD EPYC).", "relaxation of the sheet on the film with PET-MAD and D3, 16 runs (178 atoms): 545 to 875 s each on 4 vCPUs (AMD EPYC).", "r²SCAN+rVV10 relaxation of the stack in our DFT code, 16 runs (178 atoms): 58 to 179 s each on 16 vCPUs (AMD EPYC, Intel Xeon)."]}